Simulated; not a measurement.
{"formula": "Ba4Zr3S10", "space_group": "I4/mmm", "property": "lattice thermal conductivity", "of": {"temperature_K": 300}, "method": {"name": "harmonic phonons by finite displacements in r²SCAN+rVV10", "program": "Our DFT code for the forces and phonopy 4.13 for the interpolation, with our own scripts for the force constants and sums", "known_error": "In our tests of r²SCAN, 11 of 136 crystals with a measured structure had an imaginary mode, and in 7 crystals whose lowest mode was at 20i to 73i cm⁻¹, VASP's lay within 9 cm⁻¹ of it."}, "notes": ["Wavevectors q are in the reciprocal axes of the conventional cell."], "caution": "The crystal's structure or ground state is in some doubt; see the notes after the results.", "structure": {"cell": {"a": 5.001, "c": 35.61}, "sites": [["Ba", "4e", 0, 0, 0.3001], ["Ba", "4e", 0, 0, 0.4322], ["Zr", "2a", 0, 0, 0], ["Zr", "4e", 0, 0, 0.143], ["S", "4c", 0, 0.5, 0], ["S", "4e", 0, 0, 0.0705], ["S", "4e", 0, 0, 0.2132], ["S", "8g", 0, 0.5, 0.1392]], "relaxed_in": "r²SCAN+rVV10", "starting_structure": "a calculated one from the Materials Project"}, "values": {"conductivity_W_per_m_K": null}, "ground_state": {"method": "r²SCAN+rVV10", "program": "our DFT code", "energy_above_hull_meV_per_atom": 13, "magnetic_order": "none"}, "notes_on_the_results": {"notes": ["No conductivity was calculated, since the Boltzmann equation needs every phonon to be real.", "There are imaginary modes at 2 of the 4 wavevectors that were calculated. The lowest calculated mode is 86i cm⁻¹ at q = (1/2, 1/2, 0). It has 100% of its kinetic energy on S, and moves the atoms mostly perpendicular to c. S moves furthest. So the crystal would distort at 0 K, unless zero-point motion prevents it. Heat can make such a structure stable, which harmonic phonons can't show.", "The remaining notes are on the crystal's structure and ground state.", "At its size, the gap in r²SCAN+rVV10 is typically 20 to 40% too narrow, by our tests, and can be under half the real one."]}, "run_times": {"this_property": ["Our DFT code, r²SCAN+rVV10 single point, 52 runs: from 14 s (17 atoms, 200 k-points) to 96 s (34 atoms, 100 k-points) on 16 vCPUs (AMD EPYC), summing to 55 min.", "Our DFT code, r²SCAN DFPT permittivity and Born charges with their ground state (17 atoms, 49 k-points, 200-point k-mesh for the density and further k-points of its own for the field's response): 78 s on 16 vCPUs (AMD EPYC).", "phonopy, phonon spectrum and thermal properties from given force constants (17 atoms): 8 s on 4 vCPUs (Intel Xeon).", "phonopy, phonon density of states from given force constants (17 atoms): 3 s on 4 vCPUs (Intel Xeon).", "Together these used 15 vCPU-hours."]}}